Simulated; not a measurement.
{"formula": "YV2Co10", "space_group": "Immm", "property": "magnetic ground state among collinear orders", "method": {"name": "r²SCAN", "program": "dft", "known_error": "On metals of V to Ni other than oxides and halides in our tests, it told rightly whether a magnet has a net moment or is an antiferromagnet in 82 of 96, made strong magnets' net moments 14% too large on average, and gave moments to 13 of 22 that have no magnetic order. Its competing phases and elements may have used any of our builds. Put on one zero, their energies agreed within 0.13 meV per atom in nine of ten, but about one magnetic run in fifty ended in another state."}, "notes": ["The moments are spins alone, and a site's is that within a sphere whose radius is about 0.4 of its atom's shortest bond.", "A label such as Co1 counts that element's sites, in the structure's order.", "Moments that are too large can reverse the polarisation's sign, as they do in iron.", "r²SCAN puts the magnetic metals Cr, Fe and Co too low in energy beside many of their compounds, so one that has been made can seem unstable, most of all where that element is among its competing phases.", "In our tests r²SCAN made most magnetic metals' net moments too large, a few by over half. A weak moment can be several times too large, and even a large one may not be real."], "caution": "Some of these results are doubtful; see the notes after them.", "values": {"magnetic_order": "ferrimagnetic", "kind_of_order_is_decided_in_this_method": true, "net_moment_μB_per_formula_unit": 14.91, "magnetisation_T": 1.08, "site_moments_μB": {"Y": -0.23, "V": -0.34, "Co1": 1.95, "Co2": 1.8, "Co3": 1.59, "Co4": 1.78}, "spin_polarisation_at_fermi_level_percent": -48, "list_of_orders": [{"order": "parallel spins on Co1, Co2, Co3 and Co4 with V opposed", "energy_meV_per_magnetic_atom": 0}, {"order": "spins opposed in none of the Co4–Co4 pairs at 2.32 Å, none of the Co1–Co1 pairs at 2.34 Å, none of the Co2–Co4 pairs at 2.38 Å, all of the Co1–Co4 pairs at 2.54 Å and none of the Co4–Co4 pairs at 4.14 Å", "energy_meV_per_magnetic_atom": 114}, {"order": "spins opposed in none of the Co4–Co4 pairs at 2.32 Å, all of the Co1–Co1 pairs at 2.34 Å, half of the Co2–Co4 pairs at 2.38 Å, half of the Co1–Co4 pairs at 2.54 Å and none of the Co4–Co4 pairs at 4.14 Å", "energy_meV_per_magnetic_atom": 131}, {"order": "spins opposed in all of the Co4–Co4 pairs at 2.32 Å, none of the Co1–Co1 pairs at 2.34 Å, half of the Co2–Co4 pairs at 2.38 Å, half of the Co1–Co4 pairs at 2.54 Å and none of the Co4–Co4 pairs at 4.14 Å", "energy_meV_per_magnetic_atom": 186}]}, "measured": ["Measured on YCo10V2 (ThMn12 type, I4/mmm): saturation moment per atom 0.54 μB (average per 3d transition metal atom).", "Measured on YCo10V2 (ThMn12 type, I4/mmm): saturation moment per atom 0.553 μB (77 K)."], "structure": {"cell": {"a": 4.637, "b": 8.352, "c": 8.281}, "sites": [["Y", "2a", 0, 0, 0], ["V", "4i", 0, 0, 0.3653], ["Co", "4g", 0, 0.3601, 0], ["Co", "4h", 0, 0.2776, 0.5], ["Co", "4j", 0.5, 0, 0.2243], ["Co", "8k", 0.25, 0.25, 0.25]], "relaxed_in": "r²SCAN", "starting_structure": "a calculated one from the Materials Project"}, "ground_state": {"method": "r²SCAN", "program": "dft", "energy_above_hull_meV_per_atom": 50}, "notes_on_the_results": {"notes": ["By their coarse meshes of k-points, the list's energies can be several meV off.", "The polarisation is averaged over about 0.1 eV, and is negative since it favours the minority spin.", "This is the lowest state found from 26 collinear starts. The list's distances and energies, per Co, are from rougher runs with fewer k-points, on the structure relaxed from parallel spins. With the two compared states relaxed and with the full k-points, the best other state whose large spins aren't parallel lies 106 meV per Co higher. The list leaves out further states, from +165 up."]}}